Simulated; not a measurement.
{"step": "CoCl* → Co* + Cl*", "face": "CoSi₂(111)", "about": "Part of a network of reactions for the thermal atomic layer deposition of CoSi2 on itself. The slab was cut from the crystal at rev-vdW-DF2's lattice (a = 5.349 Å), and is 10.7 Å thick, with its lowest 50% of atoms held and Si outermost. In rev-vdW-DF2 it had the lowest surface energy of 18 endings of 9 low-index faces that aren't polar, each in its smallest cell, at chemical potentials midway between those of the film's equilibria with its two neighbouring solids. In rev-vdW-DF2's tests of this slab with Cl, CO and an adatom, a finer k-mesh than the energies' moved an energy of adsorption by up to 0.02 eV (1.6%), a wider cell (where the site was the same) by 0.01 eV (1.2%), and more held layers by 0.09 eV (7.5%), where the percentages are of those energies' mean size.", "method": "Plane-wave PAW DFT in our DFT code. rev-vdW-DF2 made the structures and vibrations, from starts that learned potentials proposed, and r²SCAN+rVV10, optB88-vdW and RPBE are single points on those structures. optB88-vdW is close kin to rev-vdW-DF2, so their agreement shows little, and RPBE has no dispersion, so it binds large fragments too weakly. A star marks what is adsorbed. Each fragment is alone in its cell on a clean face, where a film that grows is crowded and rough. Energies are electronic, with no zero-point energy unless they say so. The slab is Co36Si72, with its lowest 54 atoms held, in a cell of 1.12 nm² by 25 Å, with a dipole correction. Its k-mesh is 2×2 shifted for structures and 3×3 shifted for energies, which are extrapolated from a Gaussian smearing of 0.2 eV. Each energy had a search for lower electronic states. rev-vdW-DF2's also tested for a magnet, and the other methods have spin only where it found one. Wavenumbers are with the slab held still, so by the reduced mass the stretch of a bond to one of its atoms is too low, by up to about half where that atom is much the lighter. Reactants and products are each at their lowest found, and apart, from runs that aren't among those timed here. Atoms count as bonded within 1.22 times the sum of their covalent radii plus 0.1 Å, and hollows of different stacking aren't told apart.", "search": "The learned potential PET-MAD began 18 scans and 40 guesses with the bonds half made, and refined the lowest, which it also tried at 24 other places. Another learned potential climbed from 32 copies of the lowest tops. DFT tried 2 of the lowest paths, and a lower one may exist. Moves between sites and conformers are taken to be faster than the step. One calculator jumped between all these structures, which is the likely cause of any warning on its trajectory's energy.", "known_errors": ["Against 15 barriers of small molecules on Ru, Rh, Ir and NiAl, derived from measurements (three are those of functionals that match molecular beams, one of them RPBE), the mean absolute error was 0.41 eV (46% of the mean size) in rev-vdW-DF2, 0.50 (55%) in r²SCAN+rVV10, 0.35 (39%) in optB88-vdW and 0.16 (18%) in RPBE. On average rev-vdW-DF2 put the 7 from the gas 0.56 eV (77%) too low, the 5 splittings on the surface 0.29 eV (31%) too low and the 3 recombinations 0.28 eV (22%) too high. In rev-vdW-DF2, 29 differences between them of over 0.2 eV (0.87 on average) were 58% off, and 86% had the right sign. So rev-vdW-DF2 missed our pass mark (0.2 eV and 25%, with differences under 50% off and 85% right in sign). RPBE met it. Trends between faces are barely tested. No measured case had a halogen, a precursor or a large ligand, or was on Mo or a silicide.", "In all 26 whole reactions that were checked against tabulated enthalpies (of metal halides, carbonyls and RuO₄), all four methods put the way from the gaseous precursor to the film too far uphill, by a mean 1.6 to 1.9 eV a molecule (47% to 57% of the mean size). Their spread doesn't show this error, and how it's shared among the steps is unknown.", "A random 162 steps were searched again on PET-MAD alone, about three times as hard and from another seed. In rev-vdW-DF2 its top was over 0.1 eV lower (about 14% of a typical barrier) in 24, and that much higher in 11. Only 10 of the lower ones were converged saddles that lead to the products, and those were at most 0.5 eV lower.", "As a test of the program alone, VASP made r²SCAN+rVV10 single points on the same structures for 1099 steps of smaller fragments without spin. Its barriers differed from our DFT code's by a mean 0.004 eV (0.6% of their mean size), and by at most 0.03."], "outcome": "The top is a saddle that was converged on DFT's forces, with a negative curvature along its mode. DFT relaxations from its two sides gave the structures before and after it. Those could stop at 0.05 eV/Å, so either may be a shelf and no true minimum.", "top_above_the_reactants_eV": {"r²SCAN+rVV10": 0.17, "optB88-vdW": 0.46, "RPBE": 0.52}, "reaction_energy_eV": {"rev-vdW-DF2": -0.01, "r²SCAN+rVV10": -0.33, "optB88-vdW": 0.01, "RPBE": 0.02, "range": "0.35 eV, of values near zero (0.34 eV without RPBE)", "signs": "too near zero to tell"}, "rates": {"about": "By transition-state theory, at kT/h over the highest in free energy of the top and the two sides, with no tunnelling, diffusion or count of equivalent paths. Where two fragments meet, a constant is per site, and is to be multiplied by both coverages. The adsorbate's atoms vibrate harmonically on a rigid slab, with imaginary modes and those under 50 cm⁻¹ raised to that, which understates the entropy of what is loosely bound.", "°C": [200, 300, 400], "forward": {"rev-vdW-DF2_zero_point_change_to_the_top_eV": -0.01, "rev-vdW-DF2_prefactor_over_the_top_at_300_°C_per_s": "4.1e+12", "log10_rate_constant_per_s": {"rev-vdW-DF2": [8.1, 8.9, 9.5], "r²SCAN+rVV10": [10.9, 11.2, 11.4], "optB88-vdW": [7.8, 8.6, 9.3], "RPBE": [7.2, 8.2, 8.8], "range": [3.7, 3.0, 2.6], "range_without_RPBE": [3.1, 2.6, 2.1]}}, "backward": {"rev-vdW-DF2_zero_point_change_to_the_top_eV": -0.02, "rev-vdW-DF2_prefactor_over_the_top_at_300_°C_per_s": "6.3e+12", "log10_rate_constant_per_s": {"rev-vdW-DF2": [8.1, 9.0, 9.6], "r²SCAN+rVV10": [7.6, 8.5, 9.2], "optB88-vdW": [8.1, 9.0, 9.6], "RPBE": [7.6, 8.5, 9.2], "range": [0.5, 0.5, 0.4], "range_without_RPBE": [0.5, 0.5, 0.4]}}}, "in_rev-vdW-DF2": {"apart": {"CoCl*": "Co to 3 Co and 4 Si; Cl to 1 Si", "Co*": "Co to 3 Co and 4 Si", "Cl*": "Cl to 1 Co and 1 Si"}, "along_the_path": {"before": {"eV_against_the_top_on_the_structures_mesh": -0.11, "parting_Co1–Cl2_Å": 2.28, "bonded": "Co to 3 Co and 4 Si; Cl to 1 Co"}, "top": {"eV_against_the_top_on_the_structures_mesh": 0.0, "parting_Co1–Cl2_Å": 2.71, "bonded": "Co to 3 Co and 4 Si; Cl to 1 Co and 1 Si"}, "after": {"eV_against_the_top_on_the_structures_mesh": -0.42, "parting_Co1–Cl2_Å": 4.6, "bonded": "Co to 3 Co and 4 Si; Cl to 1 Si"}}, "at_the_top": {"bonds_to_the_slab_Å": {"Co1–Si(s)": [2.21, 2.32, 2.33, 2.33], "Co1–Co(s)": [2.46, 2.56, 2.56], "Cl2–Co(s)": [2.36], "Cl2–Si(s)": [2.66]}, "bader_charge_e": -0.65, "bader_charges_e": {"Co1": -0.14, "Cl2": -0.51}, "work_function_eV": {"clean": 5.15, "with_it": 5.13}, "d_band_centre_of_the_bonded_atoms_when_clean_eV": -1.26, "moment_of_the_cell_μB": 0.96, "largest_move_of_a_slab_atom_Å": 0.19, "wavenumbers_cm-1": "120i 70 173 184 208 217", "structure_Å": "Co1 0.00 0.00 0.65; Cl2 0.00 2.47 1.78; Si(s) 0.01 -0.03 -1.55; Co(s) -1.87 -1.16 -0.65; Co(s) 1.88 -1.15 -0.65; Co(s) 0.01 2.15 -0.55; Si(s) 0.00 -2.28 0.16; Si(s) -2.03 0.97 0.10; Si(s) 2.04 0.98 0.10; Si(s) 0.00 4.43 0.00"}}, "run_times": ["a search for a fragment's poses with the learned potential PET-MAD (110 atoms): 263 s on 16 vCPUs (AMD EPYC).", "a search for a step's saddles with the learned potential PET-MAD (110 atoms): 670 s on 16 vCPUs (AMD EPYC).", "rev-vdW-DF2 search for a saddle and its ends in our DFT code, with the learned potential PET-MAD choosing the steps (110 atoms): 4,938 s on 16 vCPUs (AMD EPYC).", "rev-vdW-DF2 relaxation of a slab in our DFT code (108 atoms): 32 s on 16 vCPUs (AMD EPYC).", "rev-vdW-DF2 single point on a slab in our DFT code, with a search for lower electronic states, 2 runs (108 atoms): 21 to 331 s each on 16 vCPUs (AMD EPYC).", "r²SCAN+rVV10 single point on a slab in our DFT code, with a search for lower electronic states (108 atoms): 135 s on 16 vCPUs (AMD EPYC).", "optB88-vdW single point on a slab in our DFT code, with a search for lower electronic states (108 atoms): 38 s on 16 vCPUs (AMD EPYC).", "RPBE single point on a slab in our DFT code, with a search for lower electronic states (108 atoms): 31 s on 16 vCPUs (AMD EPYC).", "searches for saddles and their ends with a learned potential, and not DFT (110 atoms): 8 s on one shared H100.", "rev-vdW-DF2 single point on a slab in our DFT code, with a search for lower electronic states (110 atoms): 270 s on 32 vCPUs (AMD EPYC).", "r²SCAN+rVV10 single point on a slab in our DFT code, with a search for lower electronic states (110 atoms): 234 s on 32 vCPUs (AMD EPYC).", "optB88-vdW single point on a slab in our DFT code, with a search for lower electronic states (110 atoms): 201 s on 32 vCPUs (AMD EPYC).", "RPBE single point on a slab in our DFT code, with a search for lower electronic states (110 atoms): 141 s on 32 vCPUs (AMD EPYC).", "rev-vdW-DF2 force constants of an adsorbate by finite differences in our DFT code (110 atoms): 317 s on 16 vCPUs (AMD EPYC)."]}